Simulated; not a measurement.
{"formula": "C6H14Ge3N2O6", "space_group": "P2_12_12", "property": "relaxed structure and formation energy", "method": {"name": "r²SCAN+rVV10", "program": "dft", "known_error": "On molecular and organic crystals with hydrogen in our tests, none with a Hubbard U, it put 14 formation energies 0.1 eV per atom below their measured enthalpies, and made volumes 5% too small, on average. Its competing phases and elements may have used any of our builds. Put on one zero, their energies agreed within 0.13 meV per atom in nine of ten, but about one magnetic run in fifty ended in another state."}, "notes": ["The hull is built from a list of measured and predicted phases of these elements, in the same method. Most of those were relaxed by a learned potential and then loosely by DFT, which in a few left the potential's cell as it was.", "The formation energy leaves out zero-point energy, which matters with so much hydrogen, and in our tests those of compounds rich in N–H bonds lay 0.06 to 0.19 eV per atom below their measured enthalpies.", "An organic compound can lie far above the hull and still keep, since its bonds change only over high barriers.", "The groups are judged by their atoms' distances, and leave out bonds to metals.", "A label such as H1 counts that element's sites, in the structure's order.", "The formation energy is relative to N₂ molecules, H₂ molecules, diamond Ge, graphite and O₂ molecules.", "Our list of phases has no other structure of this formula, so none was compared.", "The gap in r²SCAN+rVV10 is typically 20 to 30% too narrow, by our tests."], "values": {"formation_energy_eV_per_atom": -0.668, "energy_above_hull_meV_per_atom": 62, "cohesive_energy_eV_per_atom": 4.47, "band_gap_eV": 4.3, "gap_is_direct": true, "least_direct_gap_eV": 4.3, "density_g_per_cm3": 2.49, "volume_Å3_per_atom": 9.21, "magnetic_order": "none", "covalent_groups_of_non_metals_per_formula_unit": {"C6H14N2": 1}, "dimensions_of_bonding": 2, "is_polar": false, "nearest_neighbours_Å": {"N–H": 1.02, "H–C": 1.09, "Ge–O": 1.73}, "neighbours": {"N": "2 H at 1.02 and 1.03 Å (107° apart), 1 C at 1.47 Å and 1 Ge at 2.08 Å (C–N–Ge 108°)", "H1, H3, H5, H6 and H7": "1 C at 1.09 to 1.10 Å", "H2": "1 N at 1.02 Å, facing 1 O at 2.30 Å (N–H···O 143°)", "H4": "1 N at 1.03 Å, facing 1 O at 2.18 Å (N–H···O 169°)", "Ge1": "4 O (2 at 1.82 and 2 at 1.87 Å) and 2 N at 2.08 Å [GeO₄N₂ octahedron, angles 80 to 102°]", "Ge2": "4 O (1 at 1.73, 1 at 1.74 and 2 at 1.76 Å) [GeO₄ tetrahedron, angles 99 to 121°]", "C1 and C3": "2 H at 1.09 to 1.10 Å (106 to 107° apart) and 2 C at 1.52 to 1.53 Å (C–C–C 111°)", "C2": "1 H at 1.10 Å, 1 N at 1.47 Å and 2 C at 1.52 and 1.54 Å", "O1, O2, O3 and O4": "2 Ge at 1.73 to 1.87 Å (121 to 142° apart)"}, "shortest_distances_of_other_pairs_Å": {"Ge–Ge": 3.07}, "lowest_mixture_of_other_formulas": [{"formula": "CH4", "space_group": "I-43m", "share_of_atoms": 0.323, "formation_energy_eV_per_atom": -0.258, "structure_is_from": "the Materials Project"}, {"formula": "GeO2", "space_group": "P4_2/mnm", "share_of_atoms": 0.29, "formation_energy_eV_per_atom": -1.903, "structure_is_from": "the Materials Project"}, {"formula": "NH3", "space_group": "P2_13", "share_of_atoms": 0.258, "formation_energy_eV_per_atom": -0.365, "structure_is_from": "the Materials Project"}, {"formula": "C", "share_of_atoms": 0.129}], "energy_above_that_mixture_meV_per_atom": 62}, "measured": ["Measured at 295 K: a = 5.332 Å, b = 7.427 Å and c = 15.101 Å (Gándara et al., Inorganic Chemistry, 2008; COD 4305408). The relaxed volume is 4.5% smaller. In the measured cell, the relaxed fractional coordinates put every atom but H within 0.23 Å of its measured place, and every H within 0.39 Å. A measured place of H is often rough, above all where it was found with X-rays, which hardly see H and put it too near the atom that it is bonded to.", "Measured: volume 9.65 Å³/atom (295 K, diffraction)."], "structure": {"cell": {"a": 5.304, "b": 7.359, "c": 14.632}, "sites": [["N", "4c", 0.1872, 0.1342, 0.2166], ["H", "4c", 0.0592, 0.2689, 0.3855], ["H", "4c", 0.126, 0.2657, 0.2167], ["H", "4c", 0.1231, 0.7012, 0.6136], ["H", "4c", 0.1265, 0.6354, 0.8021], ["H", "4c", 0.165, 0.121, 0.5349], ["H", "4c", 0.2305, 0.4268, 0.5229], ["H", "4c", 0.2618, 0.9175, 0.3017], ["Ge", "2a", 0, 0, 0.1112], ["Ge", "4c", 0.2358, 0.1208, 0.9168], ["C", "4c", 0.1335, 0.0387, 0.4737], ["C", "4c", 0.1366, 0.0361, 0.3019], ["C", "4c", 0.1835, 0.1495, 0.3874], ["O", "2a", 0, 0, 0.8579], ["O", "2b", 0, 0.5, 0.1227], ["O", "4c", 0.1764, 0.1442, 0.0326], ["O", "4c", 0.2417, 0.3339, 0.866]], "relaxed_in": "r²SCAN+rVV10", "before_relaxation": {"source": "a measured one from the Crystallography Open Database", "space_group": "P2_12_12", "cell": {"a": 5.332, "b": 7.427, "c": 15.101}, "sites": [["N", "4c", 0.185, 0.1308, 0.2121], ["H", "4c", 0.0845, 0.2543, 0.3777], ["H", "4c", 0.1309, 0.2452, 0.216], ["H", "4c", 0.1379, 0.6834, 0.6208], ["H", "4c", 0.149, 0.6327, 0.7988], ["H", "4c", 0.1503, 0.1163, 0.5102], ["H", "4c", 0.2474, 0.4431, 0.5367], ["H", "4c", 0.2472, 0.9304, 0.2984], ["Ge", "2a", 0, 0, 0.1092], ["Ge", "4c", 0.2385, 0.1208, 0.9214], ["C", "4c", 0.131, 0.04, 0.4585], ["C", "4c", 0.136, 0.035, 0.2965], ["C", "4c", 0.188, 0.147, 0.3785], ["O", "2a", 0, 0, 0.868], ["O", "2b", 0, 0.5, 0.1152], ["O", "4c", 0.1764, 0.14, 0.033], ["O", "4c", 0.248, 0.3289, 0.8715]]}}, "notes_on_the_results": {"notes": ["DFT reaches this structure both by itself and after a learned potential has taken the relaxation's first steps. No distortion of lower symmetry was looked for, except any that an order of spins or orbitals brings, so the crystal may be unstable against one.", "Through its 2 N and 4 O, Ge1 shares corners with 4 Ge (Ge–O–Ge 122 to 131°). Through its 4 O, Ge2 shares corners with 4 Ge (Ge–O–Ge 121 to 142°). That count leaves out C.", "The strongest bonds, judged by their lengths, form layers, and the shortest contact between those is H–H at 2.28 Å. Between atoms other than H it is C–C at 3.64 Å.", "The relaxed crystal is itself among the listed phases, and the Materials Project or the COD lists a sample in its space group.", "No moments survive from a start with parallel spins.", "The band gap is direct, at Γ. The valence bands are as high at a point near k = (0, 0.17, 0.42), to within 0.01 eV. Here k is in the reciprocal axes of the conventional cell."]}, "run_times": {"relaxation_and_ground_state": ["The learned potential PET-MAD, first guess at the structure, which DFT may not use (62 atoms): 43 s on 4 vCPUs (AMD EPYC).", "r²SCAN+rVV10 single point, 2 runs (62 atoms, spin-polarised): 21 s (18 k-points) and 25 s (24 k-points) on 16 vCPUs (AMD EPYC).", "r²SCAN+rVV10 relaxation, 4 runs (62 atoms): from 20 s (12 k-points, 6 steps) to 31 s (18 k-points, 9 steps) on 16 vCPUs (AMD EPYC), summing to 97 s.", "r²SCAN+rVV10 single point with band energies, 2 runs (62 atoms, 24 k-points): 22 s (bands at 15 k-points) and 30 s (bands at 42 k-points) on 16 vCPUs (AMD EPYC).", "Together these used 55 vCPU-minutes."]}}